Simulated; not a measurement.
{"material": "amorphous SiO₂/largely crystalline HfO₂ with an oxide layer of 75% Sr and 25% Mo", "family": "dipole layers between amorphous silica and largely crystalline hafnia", "design": {"dopant": "Sr", "codopant": "Mo", "share": 25}, "added_cations_1e14_per_cm2": {"Mo": 1.81, "Sr": 5.44}, "method": "Learned potentials made this structure. NEP89 quenched the two films, and PET-MAD relaxed them, and then, with every mass set to 25 u, melted the middle of the stack at 5000 K, held it at 3200 K for 4.5 ps, cooled it to 1400 K in 9 ps and then to 100 K, and relaxed it. r²SCAN at 500 eV (PAW, Γ point, dipole correction) then relaxed it for up to 12 steps, towards 0.12 eV/Å. Atoms tagged 0 stayed where the potentials put them, and those tagged 2 moved as one body. The undoped stacks' and crystalline oxides' values were calculated beforehand in the DFT code, with the same PAW files. A threshold shift is the vacuum step of a blank, which is the same stack with a layer of HfO₂, less this stack's.", "check_against_measurements": "This method missed its check: for six elements, differences between mean shifts were 0.32 V off, where 0.25 was allowed and predicting no change gives 0.44. That supports a large change's direction, and not its size. The other quantities are unchecked. No measured shift was compared for Mo. Measured with Sr alone, in other stacks: the most negative of five caps of unknown dose (Kirsch et al., Applied Physics Letters, 2008), whose shifts were 0.25 to 0.6 V in size (Sivasubramani et al., VLSI Symposium 2007).", "limits": "There is no silicon channel, gate metal or fixed charge, and the layer was put at the interface by hand. The potentials have no explicit long-range electrostatics. PET-MAD's energies favour large dipoles more than r²SCAN's do, so it probably exaggerates differences between layers. The slab's free faces can set its gap. The melt's height is fixed by an assumed volume for each oxide, which the added thickness mostly repeats.", "note": "This is one small glass. Its step scatters from glass to glass by 0.6 to 1.2 V, depending on the layer, so only the mean of many is a prediction. A state's shares are as the DFT code divides it among the atoms, and another division would give other shares.", "zero_of_the_shifts": "The blank only adds HfO₂ to HfO₂, which should shift nothing, yet its vacuum step lies 0.26 ± 0.05 V from that of the stack with no layer, for an unknown cause. So the zero of these shifts is unsure by about that much, and those from the blank were mostly more negative than the measured ones.", "threshold_shift_of_all_cells_V": {"mean": -0.851, "standard_error": 0.081, "cells": 127, "mean_from_the_stack_with_no_layer": -0.588}, "r2SCAN": {"vacuum_step_hafnia_less_silica_eV": -1.24, "slab_gap_eV": 2.765, "highest_filled_state_shares": {"O": 0.95, "Si": 0.0, "Hf": 0.04, "Sr": 0.0, "Mo": 0.0}, "lowest_empty_state_shares": {"O": 0.38, "Si": 0.01, "Hf": 0.01, "Sr": 0.01, "Mo": 0.59}, "threshold_shift_V": -0.617, "largest_force_left_eV_per_angstrom": 0.107, "dopants": {"Mo": {"effective_coordination_number": 4.1, "oxygen_bond_angstrom": 1.791, "share_of_its_oxygens_on_Si": 0.22, "share_of_its_oxygens_on_Hf": 0.22}, "Sr": {"effective_coordination_number": 5.81, "oxygen_bond_angstrom": 2.568, "share_of_its_oxygens_on_Si": 0.43, "share_of_its_oxygens_on_Hf": 0.5}}, "Si_O_Si_bridges": 41, "oxygens_on_one_Si": 14, "O_O_bonds": 0}, "structure_from_the_learned_potentials": {"cell_angstrom": [10.5, 10.5, 30.0], "elements": "O O Si O Si O O O O O Si Si O O O O O O O Si O O Si O O O O O Si O O O O Si O Si O Si O O Si O O O Si O O O Si O Si Si Si Si Si O O O O O O O O O Si Si Si Si O Si O Si Hf O O O Hf Hf O O O O O O Hf Hf O O O O O O O O O O O O O O O Hf Hf O O Hf Hf O O Hf Hf O O O Hf O O Hf Hf Hf O Hf O O O O O Hf O O Hf Hf O Hf O O O O Hf Hf O O Hf Hf O O Sr Mo O O O O Sr O Sr Sr Sr O O O O Mo O Sr", "tags": "00010011011110000011101100110101000001010110010010111111110011111000000011221221212122212111122122222211211112222122112211212112221121111212111211111111111111111111", "positions_angstrom": [[3.497, 2.172, 6.472], [4.709, 10.22, 8.799], [0.591, 2.062, 8.834], [7.405, 2.565, 9.392], [2.102, 1.363, 6.482], [1.678, 7.81, 5.374], [0.836, 2.005, 10.425], [2.843, 3.45, 11.235], [9.574, 1.588, 8.49], [8.405, 0.669, 10.839], [6.829, 3.956, 9.926], [8.493, 5.757, 11.847], [5.468, 3.82, 10.803], [1.025, 2.388, 5.817], [9.637, 4.157, 6.565], [4.038, 8.484, 6.026], [7.383, 0.137, 8.441], [5.687, 0.768, 6.632], [5.16, 8.028, 10.692], [4.106, 4.42, 11.436], [8.986, 5.466, 13.312], [10.448, 8.305, 9.107], [4.624, 1.008, 9.777], [7.945, 4.527, 10.936], [1.365, 6.654, 7.755], [8.922, 6.267, 8.186], [7.77, 8.05, 9.781], [2.408, 7.895, 10.02], [2.509, 8.99, 6.132], [6.945, 1.167, 13.169], [2.26, 10.498, 5.607], [3.254, 0.978, 10.606], [4.19, 7.248, 8.403], [8.236, 1.189, 9.309], [9.948, 6.637, 5.84], [6.011, 10.142, 7.774], [7.526, 5.428, 6.145], [3.909, 7.25, 9.981], [5.747, 3.474, 6.547], [4.355, 2.345, 14.733], [4.978, 2.168, 7.087], [9.54, 6.519, 10.834], [9.875, 4.356, 18.681], [4.911, 2.234, 8.73], [9.001, 5.64, 6.694], [2.108, 4.045, 16.343], [5.216, 6.1, 6.507], [1.629, 1.094, 8.031], [7.094, 0.438, 11.772], [0.963, 3.523, 8.194], [4.869, 3.799, 14.354], [9.195, 7.281, 9.436], [3.744, 8.726, 15.754], [2.167, 1.97, 11.365], [6.749, 8.041, 11.05], [3.804, 5.821, 10.705], [4.299, 4.612, 13.039], [1.985, 1.409, 12.834], [6.573, 4.87, 8.6], [2.074, 9.091, 7.685], [8.461, 0.696, 18.276], [5.742, 0.872, 10.947], [9.216, 2.113, 14.256], [4.736, 8.484, 14.502], [7.229, 0.399, 19.295], [6.244, 4.941, 6.993], [4.938, 7.596, 7.035], [1.471, 7.997, 8.68], [6.199, 8.6, 7.307], [1.042, 6.544, 6.156], [1.518, 5.007, 5.872], [0.704, 3.779, 6.592], [0.021, 10.451, 18.895], [4.694, 1.521, 21.187], [6.425, 6.551, 22.81], [9.925, 4.028, 22.62], [5.886, 2.984, 20.474], [8.175, 5.436, 23.102], [8.171, 9.315, 24.556], [7.769, 0.082, 20.819], [6.425, 4.027, 22.619], [8.232, 5.31, 20.964], [2.925, 6.551, 22.812], [6.873, 1.104, 15.814], [4.674, 5.437, 23.102], [1.173, 0.188, 23.088], [8.178, 6.876, 24.623], [10.253, 1.992, 19.337], [9.924, 1.308, 22.802], [2.22, 1.387, 18.301], [5.978, 7.482, 20.423], [7.938, 8.212, 15.675], [4.984, 4.976, 20.881], [4.672, 9.316, 24.56], [4.675, 6.876, 24.626], [1.612, 3.185, 20.343], [6.422, 9.279, 22.607], [4.673, 4.062, 24.572], [9.925, 6.554, 22.8], [4.672, 1.62, 24.617], [9.925, 9.282, 22.605], [6.425, 8.026, 24.193], [6.742, 5.766, 19.546], [3.828, 9.845, 19.886], [2.925, 9.277, 22.606], [7.743, 8.501, 20.487], [9.855, 3.656, 20.61], [6.496, 3.704, 14.011], [8.081, 2.74, 20.37], [1.173, 5.436, 23.101], [9.925, 8.024, 24.188], [1.175, 4.062, 24.573], [1.174, 1.62, 24.619], [5.014, 6.326, 18.095], [2.925, 8.025, 24.193], [2.924, 1.303, 22.801], [9.541, 9.012, 19.772], [1.241, 3.194, 18.034], [9.924, 2.77, 24.2], [6.424, 2.769, 24.199], [1.349, 0.208, 20.869], [8.54, 2.781, 18.088], [8.173, 4.062, 24.575], [8.064, 7.08, 18.979], [2.923, 4.027, 22.617], [2.952, 7.31, 16.142], [6.627, 9.407, 18.987], [4.673, 0.187, 23.087], [1.17, 6.875, 24.623], [6.424, 1.304, 22.804], [3.432, 5.568, 16.882], [2.926, 4.916, 20.34], [8.174, 1.62, 24.621], [2.904, 1.566, 20.256], [1.382, 8.908, 18.869], [2.178, 5.184, 18.514], [3.967, 3.201, 19.431], [1.173, 9.315, 24.559], [2.338, 8.809, 20.552], [8.174, 0.19, 23.087], [6.124, 1.504, 18.952], [10.23, 9.766, 16.907], [4.813, 8.211, 18.932], [2.924, 2.769, 24.197], [6.802, 3.99, 18.684], [10.322, 2.529, 16.813], [0.01, 6.776, 18.886], [7.543, 2.311, 14.766], [1.058, 5.53, 21.009], [10.311, 6.82, 16.295], [7.126, 6.76, 11.993], [4.563, 9.117, 17.138], [6.382, 6.752, 14.465], [4.789, 4.929, 15.531], [10.216, 4.519, 15.147], [0.806, 0.773, 14.91], [4.24, 0.265, 13.377], [6.941, 9.332, 12.008], [2.904, 10.087, 15.41], [3.288, 7.157, 20.008], [10.279, 8.984, 14.288], [9.665, 8.417, 15.806], [7.989, 3.466, 16.176], [4.459, 1.178, 16.997]]}, "structure_after_r2SCAN": {"cell_angstrom": [10.5, 10.5, 30.0], "elements": "O O Si O Si O O O O O Si Si O O O O O O O Si O O Si O O O O O Si O O O O Si O Si O Si O O Si O O O Si O O O Si O Si Si Si Si Si O O O O O O O O O Si Si Si Si O Si O Si Hf O O O Hf Hf O O O O O O Hf Hf O O O O O O O O O O O O O O O Hf Hf O O Hf Hf O O Hf Hf O O O Hf O O Hf Hf Hf O Hf O O O O O Hf O O Hf Hf O Hf O O O O Hf Hf O O Hf Hf O O Sr Mo O O O O Sr O Sr Sr Sr O O O O Mo O Sr", "tags": "00010011011110000011101100110101000001010110010010111111110011111000000011221221212122212111122122222211211112222122112211212112221121111212111211111111111111111111", "positions_angstrom": [[3.497, 2.172, 6.472], [4.709, 10.22, 8.799], [0.591, 2.062, 8.834], [7.404, 2.561, 9.389], [2.102, 1.363, 6.482], [1.678, 7.81, 5.374], [0.844, 2.01, 10.418], [2.838, 3.542, 11.056], [9.574, 1.588, 8.49], [8.457, 0.668, 10.822], [6.842, 3.956, 9.923], [8.464, 5.786, 11.805], [5.479, 3.82, 10.786], [1.025, 2.388, 5.817], [9.637, 4.157, 6.565], [4.038, 8.484, 6.026], [7.383, 0.137, 8.441], [5.687, 0.768, 6.632], [5.165, 8.128, 10.658], [4.12, 4.46, 11.377], [8.954, 5.58, 13.283], [10.448, 8.305, 9.107], [4.656, 1.01, 9.777], [7.971, 4.518, 10.922], [1.365, 6.654, 7.755], [8.922, 6.267, 8.186], [7.762, 8.074, 9.736], [2.41, 7.916, 10.017], [2.509, 8.99, 6.132], [7.018, 1.213, 13.131], [2.26, 10.498, 5.607], [3.298, 1.026, 10.624], [4.19, 7.248, 8.403], [8.236, 1.189, 9.309], [9.948, 6.637, 5.84], [6.011, 10.142, 7.774], [7.526, 5.428, 6.145], [3.926, 7.314, 9.979], [5.747, 3.474, 6.547], [4.506, 2.437, 14.68], [4.978, 2.168, 7.087], [9.522, 6.542, 10.809], [10.138, 4.632, 18.46], [4.911, 2.234, 8.73], [9.001, 5.64, 6.694], [2.295, 4.294, 16.114], [5.216, 6.1, 6.507], [1.629, 1.094, 8.031], [7.158, 0.443, 11.768], [0.963, 3.523, 8.194], [4.997, 3.886, 14.252], [9.185, 7.302, 9.416], [3.907, 8.877, 15.523], [2.201, 2.065, 11.312], [6.751, 8.077, 11.015], [3.879, 5.892, 10.7], [4.252, 4.596, 12.978], [2.072, 1.614, 12.816], [6.573, 4.87, 8.6], [2.074, 9.091, 7.685], [8.737, 0.98, 18.065], [5.794, 0.845, 10.922], [9.364, 2.27, 14.07], [4.872, 8.608, 14.261], [7.465, 0.712, 19.032], [6.244, 4.941, 6.993], [4.938, 7.596, 7.035], [1.471, 7.997, 8.68], [6.199, 8.6, 7.307], [1.042, 6.544, 6.156], [1.518, 5.007, 5.872], [0.704, 3.779, 6.592], [0.235, 10.716, 18.747], [5.012, 1.757, 20.909], [6.75, 6.915, 22.568], [10.25, 4.392, 22.379], [6.177, 3.292, 20.262], [8.499, 5.8, 22.861], [8.495, 9.679, 24.314], [7.998, 0.424, 20.56], [6.749, 4.391, 22.377], [8.556, 5.673, 20.715], [3.249, 6.914, 22.57], [7.129, 1.314, 15.747], [4.999, 5.801, 22.86], [1.498, 0.552, 22.846], [8.502, 7.24, 24.381], [10.51, 2.28, 19.137], [10.248, 1.672, 22.56], [2.48, 1.689, 18.092], [6.2, 7.791, 20.204], [8.159, 8.49, 15.394], [5.284, 5.304, 20.658], [4.996, 9.68, 24.318], [4.999, 7.239, 24.384], [1.883, 3.482, 20.131], [6.746, 9.643, 22.365], [4.997, 4.426, 24.33], [10.249, 6.918, 22.559], [4.997, 1.984, 24.375], [10.249, 9.646, 22.363], [6.75, 8.39, 23.951], [7.016, 6.085, 19.335], [4.061, 10.132, 19.574], [3.249, 9.641, 22.364], [7.92, 8.854, 20.26], [10.142, 3.951, 20.392], [6.596, 3.801, 13.814], [8.349, 3.066, 20.158], [1.498, 5.8, 22.859], [10.249, 8.388, 23.946], [1.5, 4.426, 24.331], [1.498, 1.984, 24.377], [5.234, 6.568, 17.868], [3.249, 8.389, 23.952], [3.248, 1.667, 22.559], [9.775, 9.285, 19.645], [1.473, 3.47, 17.824], [10.249, 3.134, 23.959], [6.748, 3.133, 23.957], [1.63, 0.52, 20.642], [8.766, 3.07, 17.886], [8.497, 4.426, 24.333], [8.254, 7.449, 18.704], [3.247, 4.39, 22.376], [3.092, 7.494, 15.934], [6.825, 9.74, 18.74], [4.997, 0.551, 22.845], [1.494, 7.239, 24.381], [6.748, 1.667, 22.563], [3.635, 5.785, 16.681], [3.22, 5.224, 20.115], [8.498, 1.984, 24.379], [3.188, 1.87, 20.023], [1.602, 9.194, 18.681], [2.42, 5.423, 18.301], [4.255, 3.509, 19.245], [1.497, 9.679, 24.317], [2.614, 9.115, 20.329], [8.498, 0.554, 22.846], [6.431, 1.873, 18.671], [10.415, 9.956, 16.755], [5.046, 8.457, 18.676], [3.248, 3.133, 23.955], [7.076, 4.324, 18.475], [10.536, 2.781, 16.615], [0.217, 7.06, 18.71], [7.714, 2.493, 14.632], [1.369, 5.865, 20.78], [10.471, 7.013, 16.119], [7.082, 6.754, 11.905], [4.797, 9.274, 16.86], [6.598, 6.898, 14.433], [4.993, 5.056, 15.389], [10.436, 4.713, 14.956], [0.967, 0.994, 14.864], [4.304, 0.393, 13.229], [7.02, 9.336, 11.992], [3.057, 10.235, 15.24], [3.52, 7.451, 19.752], [10.582, 9.169, 14.13], [9.881, 8.627, 15.614], [8.192, 3.728, 15.962], [4.682, 1.271, 16.825]]}, "run_times": ["melt and quench of 2 cells with the learned potential PET-MAD, 64 runs (164 atoms): 2,013 to 4,847 s each on 4 vCPUs (AMD EPYC, Intel Xeon).", "r²SCAN relaxation, 128 runs (164 atoms): 104 to 1,006 s each on 16 vCPUs (AMD EPYC, Intel Xeon).", "HSE06 single point, 4 runs (164 atoms): 482 to 941 s each on 16 vCPUs (AMD EPYC, Intel Xeon)."]}